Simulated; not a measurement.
{"series": "dissociative adsorption, as the reaction changes (crystal: Si₀.₅Ge₀.₅; face: (001)-2×1; cover of the other sites: none; strain: that of growth on Si; at the two atoms of one dimer (bare Ge and bare Ge))", "what_changes": "the reaction", "about": "These values are gathered from the members' own records, and the series may have further members that aren't given here. A pair of members is compared in the methods that have both. The methods disagree on it if two put it in opposite orders, each by more than any stated margin, and it's otherwise too close to tell if one is within that margin. Signs are counted likewise. A percentage is null where the mean size is within the margin. Agreement between methods doesn't show that they're right.", "quantities": [{"quantity": "the barrier from the lowest earlier minimum on the surface to the saddle, in eV", "methods_and_checks": ["Plane-wave PAW DFT on slabs in the DFT code, with no zero-point terms. A learned potential proposed the structures, r²SCAN+rVV10 converged them, and any other method is a single point on those. This sort of step missed our check against measurements. Against 3 measured activation energies of hydrides' and HCl's sticking on Si(001) and Ge(001), with zero-point terms added and the lowest of our mechanisms for each, r²SCAN+rVV10 was off by 0.33 eV on average (98% of their mean size), and too low in each. On the same structures the error was 0.26 eV (77%) in HSE06-D3(BJ), 0.21 eV (62%) in rev-vdW-DF2, 0.19 eV (57%) in RPBE. An apparent activation energy of sticking is only a rough measure of the saddle's energy from the gas. RPBE has no dispersion term, so can put a state that dispersion binds, as it does a large adsorbed molecule, far too high. The methods' agreement is therefore also counted without it."], "members": [{"member": "AsH₃(g) → AsH₂* + H*", "r²SCAN+rVV10": 0.78, "HSE06-D3(BJ)": 0.91, "rev-vdW-DF2": 0.81, "RPBE": 0.79}, {"member": "BH₃(g) → BH₂* + H*", "note": "Its own record lists a doubt. In its lowest product a fragment is also bonded to a further atom of the surface, and other members may have missed such a form.", "r²SCAN+rVV10": 0.13, "HSE06-D3(BJ)": 0.13, "rev-vdW-DF2": 0.19, "RPBE": 0.2}, {"member": "GeH₄(g) → GeH₃* + H*", "r²SCAN+rVV10": 0.65, "HSE06-D3(BJ)": 0.71, "rev-vdW-DF2": 0.72, "RPBE": 0.76}, {"member": "PH₃(g) → PH₂* + H*", "note": "Its own record lists a doubt.", "r²SCAN+rVV10": 1.21, "HSE06-D3(BJ)": 1.36, "rev-vdW-DF2": 1.25, "RPBE": 1.22}, {"member": "SiH₂Cl₂(g) → SiHCl₂* + H*", "note": "Its own record lists a doubt.", "r²SCAN+rVV10": 0.55, "HSE06-D3(BJ)": 0.6, "rev-vdW-DF2": 0.66, "RPBE": 0.72}, {"member": "SiH₃CH₃(g) → SiH₂CH₃* + H*", "r²SCAN+rVV10": 0.64, "HSE06-D3(BJ)": 0.68, "rev-vdW-DF2": 0.68, "RPBE": 0.6}, {"member": "SiH₄(g) → SiH₃* + H*", "r²SCAN+rVV10": 0.59, "HSE06-D3(BJ)": 0.67, "rev-vdW-DF2": 0.72, "RPBE": 0.75}, {"member": "Si₂H₆(g) → Si₂H₅* + H*", "r²SCAN+rVV10": 0.5, "HSE06-D3(BJ)": 0.62, "rev-vdW-DF2": 0.64, "RPBE": 0.6}], "agreement": {"margin": 0.03, "all methods but RPBE": {"on_each_member's_sign": {"agree": 8, "disagree": 0}, "on_each_pair's_order": {"agree": 23, "disagree": 1, "too_close_to_tell": 4}}, "all methods": {"on_each_member's_sign": {"agree": 8, "disagree": 0}, "on_each_pair's_order": {"agree": 20, "disagree": 2, "too_close_to_tell": 6}}, "HSE06-D3(BJ) against r²SCAN+rVV10": {"on_each_member's_sign": {"agree": 8, "disagree": 0}, "on_each_pair's_order": {"agree": 25, "disagree": 0, "too_close_to_tell": 3}, "mean_difference": 0.0788, "mean_absolute_difference_as_percent_of_the_mean_size": 12.5, "mean_absolute_difference_in_changes_between_members_as_percent_of_their_mean_size": 18.6}, "rev-vdW-DF2 against r²SCAN+rVV10": {"on_each_member's_sign": {"agree": 8, "disagree": 0}, "on_each_pair's_order": {"agree": 23, "disagree": 1, "too_close_to_tell": 4}, "mean_difference": 0.0775, "mean_absolute_difference_as_percent_of_the_mean_size": 12.3, "mean_absolute_difference_in_changes_between_members_as_percent_of_their_mean_size": 15.5}, "RPBE against r²SCAN+rVV10": {"on_each_member's_sign": {"agree": 8, "disagree": 0}, "on_each_pair's_order": {"agree": 21, "disagree": 2, "too_close_to_tell": 5}, "mean_difference": 0.0737, "mean_absolute_difference_as_percent_of_the_mean_size": 13.3, "mean_absolute_difference_in_changes_between_members_as_percent_of_their_mean_size": 27.4}}}, {"quantity": "the largest rise on the whole way from the reactants to the products, any desorption included, in eV", "methods_and_checks": ["Plane-wave PAW DFT on slabs in the DFT code, with no zero-point terms. A learned potential proposed the structures, r²SCAN+rVV10 converged them, and any other method is a single point on those. This sort of step missed our check against measurements. Against 3 measured activation energies of hydrides' and HCl's sticking on Si(001) and Ge(001), with zero-point terms added and the lowest of our mechanisms for each, r²SCAN+rVV10 was off by 0.33 eV on average (98% of their mean size), and too low in each. On the same structures the error was 0.26 eV (77%) in HSE06-D3(BJ), 0.21 eV (62%) in rev-vdW-DF2, 0.19 eV (57%) in RPBE. An apparent activation energy of sticking is only a rough measure of the saddle's energy from the gas. RPBE has no dispersion term, so can put a state that dispersion binds, as it does a large adsorbed molecule, far too high. The methods' agreement is therefore also counted without it."], "members": [{"member": "AsH₃(g) → AsH₂* + H*", "r²SCAN+rVV10": 0.78, "HSE06-D3(BJ)": 0.91, "rev-vdW-DF2": 0.81, "RPBE": 0.79}, {"member": "BH₃(g) → BH₂* + H*", "note": "Its own record lists a doubt. In its lowest product a fragment is also bonded to a further atom of the surface, and other members may have missed such a form.", "r²SCAN+rVV10": 0.13, "HSE06-D3(BJ)": 0.13, "rev-vdW-DF2": 0.19, "RPBE": 0.2}, {"member": "GeH₄(g) → GeH₃* + H*", "r²SCAN+rVV10": 0.65, "HSE06-D3(BJ)": 0.71, "rev-vdW-DF2": 0.72, "RPBE": 0.82}, {"member": "PH₃(g) → PH₂* + H*", "note": "Its own record lists a doubt.", "r²SCAN+rVV10": 1.21, "HSE06-D3(BJ)": 1.36, "rev-vdW-DF2": 1.25, "RPBE": 1.22}, {"member": "SiH₂Cl₂(g) → SiHCl₂* + H*", "note": "Its own record lists a doubt.", "r²SCAN+rVV10": 0.55, "HSE06-D3(BJ)": 0.6, "rev-vdW-DF2": 0.66, "RPBE": 0.86}, {"member": "SiH₃CH₃(g) → SiH₂CH₃* + H*", "r²SCAN+rVV10": 0.64, "HSE06-D3(BJ)": 0.68, "rev-vdW-DF2": 0.68, "RPBE": 0.77}, {"member": "SiH₄(g) → SiH₃* + H*", "r²SCAN+rVV10": 0.59, "HSE06-D3(BJ)": 0.67, "rev-vdW-DF2": 0.72, "RPBE": 0.83}, {"member": "Si₂H₆(g) → Si₂H₅* + H*", "r²SCAN+rVV10": 0.5, "HSE06-D3(BJ)": 0.62, "rev-vdW-DF2": 0.64, "RPBE": 0.8}], "agreement": {"margin": 0.03, "all methods but RPBE": {"on_each_member's_sign": {"agree": 8, "disagree": 0}, "on_each_pair's_order": {"agree": 23, "disagree": 1, "too_close_to_tell": 4}}, "all methods": {"on_each_member's_sign": {"agree": 8, "disagree": 0}, "on_each_pair's_order": {"agree": 13, "disagree": 5, "too_close_to_tell": 10}}, "HSE06-D3(BJ) against r²SCAN+rVV10": {"on_each_member's_sign": {"agree": 8, "disagree": 0}, "on_each_pair's_order": {"agree": 25, "disagree": 0, "too_close_to_tell": 3}, "mean_difference": 0.0788, "mean_absolute_difference_as_percent_of_the_mean_size": 12.5, "mean_absolute_difference_in_changes_between_members_as_percent_of_their_mean_size": 18.6}, "rev-vdW-DF2 against r²SCAN+rVV10": {"on_each_member's_sign": {"agree": 8, "disagree": 0}, "on_each_pair's_order": {"agree": 23, "disagree": 1, "too_close_to_tell": 4}, "mean_difference": 0.0775, "mean_absolute_difference_as_percent_of_the_mean_size": 12.3, "mean_absolute_difference_in_changes_between_members_as_percent_of_their_mean_size": 15.5}, "RPBE against r²SCAN+rVV10": {"on_each_member's_sign": {"agree": 8, "disagree": 0}, "on_each_pair's_order": {"agree": 14, "disagree": 5, "too_close_to_tell": 9}, "mean_difference": 0.155, "mean_absolute_difference_as_percent_of_the_mean_size": 24.6, "mean_absolute_difference_in_changes_between_members_as_percent_of_their_mean_size": 44.0}}}, {"quantity": "the saddle's energy from the gas, in eV", "methods_and_checks": ["Plane-wave PAW DFT on slabs in the DFT code, with no zero-point terms. A learned potential proposed the structures, r²SCAN+rVV10 converged them, and any other method is a single point on those. This sort of step missed our check against measurements. Against 3 measured activation energies of hydrides' and HCl's sticking on Si(001) and Ge(001), with zero-point terms added and the lowest of our mechanisms for each, r²SCAN+rVV10 was off by 0.33 eV on average (98% of their mean size), and too low in each. On the same structures the error was 0.26 eV (77%) in HSE06-D3(BJ), 0.21 eV (62%) in rev-vdW-DF2, 0.19 eV (57%) in RPBE. An apparent activation energy of sticking is only a rough measure of the saddle's energy from the gas. RPBE has no dispersion term, so can put a state that dispersion binds, as it does a large adsorbed molecule, far too high. The methods' agreement is therefore also counted without it."], "members": [{"member": "AsH₃(g) → AsH₂* + H*", "r²SCAN+rVV10": -0.08, "HSE06-D3(BJ)": -0.13, "rev-vdW-DF2": 0.14, "RPBE": 0.57}, {"member": "BH₃(g) → BH₂* + H*", "note": "Its own record lists a doubt. In its lowest product a fragment is also bonded to a further atom of the surface, and other members may have missed such a form.", "r²SCAN+rVV10": -1.33, "HSE06-D3(BJ)": -1.29, "rev-vdW-DF2": -1.0, "RPBE": -0.66}, {"member": "GeH₄(g) → GeH₃* + H*", "r²SCAN+rVV10": 0.28, "HSE06-D3(BJ)": 0.26, "rev-vdW-DF2": 0.43, "RPBE": 0.82}, {"member": "PH₃(g) → PH₂* + H*", "note": "Its own record lists a doubt.", "r²SCAN+rVV10": -0.13, "HSE06-D3(BJ)": -0.11, "rev-vdW-DF2": 0.11, "RPBE": 0.54}, {"member": "SiH₂Cl₂(g) → SiHCl₂* + H*", "note": "Its own record lists a doubt.", "r²SCAN+rVV10": 0.14, "HSE06-D3(BJ)": 0.07, "rev-vdW-DF2": 0.31, "RPBE": 0.86}, {"member": "SiH₃CH₃(g) → SiH₂CH₃* + H*", "r²SCAN+rVV10": 0.12, "HSE06-D3(BJ)": 0.04, "rev-vdW-DF2": 0.25, "RPBE": 0.77}, {"member": "SiH₄(g) → SiH₃* + H*", "r²SCAN+rVV10": 0.25, "HSE06-D3(BJ)": 0.25, "rev-vdW-DF2": 0.45, "RPBE": 0.83}, {"member": "Si₂H₆(g) → Si₂H₅* + H*", "r²SCAN+rVV10": -0.14, "HSE06-D3(BJ)": -0.21, "rev-vdW-DF2": 0.09, "RPBE": 0.8}], "agreement": {"margin": 0.03, "all methods but RPBE": {"on_each_member's_sign": {"agree": 5, "disagree": 3}, "on_each_pair's_order": {"agree": 24, "disagree": 0, "too_close_to_tell": 4}}, "all methods": {"on_each_member's_sign": {"agree": 5, "disagree": 3}, "on_each_pair's_order": {"agree": 18, "disagree": 3, "too_close_to_tell": 7}}, "HSE06-D3(BJ) against r²SCAN+rVV10": {"on_each_member's_sign": {"agree": 8, "disagree": 0}, "on_each_pair's_order": {"agree": 24, "disagree": 0, "too_close_to_tell": 4}, "mean_difference": -0.0287, "mean_absolute_difference_as_percent_of_the_mean_size": 14.2, "mean_absolute_difference_in_changes_between_members_as_percent_of_their_mean_size": 10.8}, "rev-vdW-DF2 against r²SCAN+rVV10": {"on_each_member's_sign": {"agree": 5, "disagree": 3}, "on_each_pair's_order": {"agree": 24, "disagree": 0, "too_close_to_tell": 4}, "mean_difference": 0.209, "mean_absolute_difference_as_percent_of_the_mean_size": 67.6, "mean_absolute_difference_in_changes_between_members_as_percent_of_their_mean_size": 14.4}, "RPBE against r²SCAN+rVV10": {"on_each_member's_sign": {"agree": 5, "disagree": 3}, "on_each_pair's_order": {"agree": 18, "disagree": 2, "too_close_to_tell": 8}, "mean_difference": 0.677, "mean_absolute_difference_as_percent_of_the_mean_size": 219.4, "mean_absolute_difference_in_changes_between_members_as_percent_of_their_mean_size": 25.2}}}, {"quantity": "the adsorption energy, in eV", "methods_and_checks": ["Plane-wave PAW DFT on slabs in the DFT code, with no zero-point terms. A learned potential proposed the structures, r²SCAN+rVV10 converged them, and any other method is a single point on those. This sort of step missed our check against measurements. Against 3 measured activation energies of hydrides' and HCl's sticking on Si(001) and Ge(001), with zero-point terms added and the lowest of our mechanisms for each, r²SCAN+rVV10 was off by 0.33 eV on average (98% of their mean size), and too low in each. On the same structures the error was 0.26 eV (77%) in HSE06-D3(BJ), 0.21 eV (62%) in rev-vdW-DF2, 0.19 eV (57%) in RPBE. An apparent activation energy of sticking is only a rough measure of the saddle's energy from the gas. RPBE has no dispersion term, so can put a state that dispersion binds, as it does a large adsorbed molecule, far too high. The methods' agreement is therefore also counted without it."], "members": [{"member": "AsH₃(g) → AsH₂* + H*", "r²SCAN+rVV10": -0.86, "HSE06-D3(BJ)": -1.04, "rev-vdW-DF2": -0.67, "RPBE": -0.22}, {"member": "BH₃(g) → BH₂* + H*", "note": "Its own record lists a doubt. In its lowest product a fragment is also bonded to a further atom of the surface, and other members may have missed such a form.", "r²SCAN+rVV10": -1.46, "HSE06-D3(BJ)": -1.42, "rev-vdW-DF2": -1.19, "RPBE": -0.86}, {"member": "GeH₄(g) → GeH₃* + H*", "r²SCAN+rVV10": -0.37, "HSE06-D3(BJ)": -0.45, "rev-vdW-DF2": -0.29, "RPBE": 0.06}, {"member": "PH₃(g) → PH₂* + H*", "note": "Its own record lists a doubt.", "r²SCAN+rVV10": -1.34, "HSE06-D3(BJ)": -1.47, "rev-vdW-DF2": -1.15, "RPBE": -0.68}, {"member": "SiH₂Cl₂(g) → SiHCl₂* + H*", "note": "Its own record lists a doubt.", "r²SCAN+rVV10": -0.41, "HSE06-D3(BJ)": -0.53, "rev-vdW-DF2": -0.35, "RPBE": 0.14}, {"member": "SiH₃CH₃(g) → SiH₂CH₃* + H*", "r²SCAN+rVV10": -0.52, "HSE06-D3(BJ)": -0.64, "rev-vdW-DF2": -0.43, "RPBE": 0.17}, {"member": "SiH₄(g) → SiH₃* + H*", "r²SCAN+rVV10": -0.34, "HSE06-D3(BJ)": -0.42, "rev-vdW-DF2": -0.27, "RPBE": 0.09}, {"member": "Si₂H₆(g) → Si₂H₅* + H*", "r²SCAN+rVV10": -0.64, "HSE06-D3(BJ)": -0.83, "rev-vdW-DF2": -0.56, "RPBE": 0.19}], "agreement": {"margin": 0.03, "all methods but RPBE": {"on_each_member's_sign": {"agree": 8, "disagree": 0}, "on_each_pair's_order": {"agree": 26, "disagree": 1, "too_close_to_tell": 1}}, "all methods": {"on_each_member's_sign": {"agree": 3, "disagree": 5}, "on_each_pair's_order": {"agree": 17, "disagree": 8, "too_close_to_tell": 3}}, "HSE06-D3(BJ) against r²SCAN+rVV10": {"on_each_member's_sign": {"agree": 8, "disagree": 0}, "on_each_pair's_order": {"agree": 26, "disagree": 1, "too_close_to_tell": 1}, "mean_difference": -0.107, "mean_absolute_difference_as_percent_of_the_mean_size": 15.8, "mean_absolute_difference_in_changes_between_members_as_percent_of_their_mean_size": 16.0}, "rev-vdW-DF2 against r²SCAN+rVV10": {"on_each_member's_sign": {"agree": 8, "disagree": 0}, "on_each_pair's_order": {"agree": 27, "disagree": 0, "too_close_to_tell": 1}, "mean_difference": 0.129, "mean_absolute_difference_as_percent_of_the_mean_size": 17.3, "mean_absolute_difference_in_changes_between_members_as_percent_of_their_mean_size": 17.0}, "RPBE against r²SCAN+rVV10": {"on_each_member's_sign": {"agree": 3, "disagree": 5}, "on_each_pair's_order": {"agree": 18, "disagree": 7, "too_close_to_tell": 3}, "mean_difference": 0.604, "mean_absolute_difference_as_percent_of_the_mean_size": 81.3, "mean_absolute_difference_in_changes_between_members_as_percent_of_their_mean_size": 31.6}}}, {"quantity": "the reaction energy, in eV", "methods_and_checks": ["Plane-wave PAW DFT on slabs in the DFT code, with no zero-point terms. A learned potential proposed the structures, r²SCAN+rVV10 converged them, and any other method is a single point on those. This sort of step missed our check against measurements. Against 3 measured activation energies of hydrides' and HCl's sticking on Si(001) and Ge(001), with zero-point terms added and the lowest of our mechanisms for each, r²SCAN+rVV10 was off by 0.33 eV on average (98% of their mean size), and too low in each. On the same structures the error was 0.26 eV (77%) in HSE06-D3(BJ), 0.21 eV (62%) in rev-vdW-DF2, 0.19 eV (57%) in RPBE. An apparent activation energy of sticking is only a rough measure of the saddle's energy from the gas. RPBE has no dispersion term, so can put a state that dispersion binds, as it does a large adsorbed molecule, far too high. The methods' agreement is therefore also counted without it."], "members": [{"member": "AsH₃(g) → AsH₂* + H*", "r²SCAN+rVV10": -1.75, "HSE06-D3(BJ)": -1.84, "rev-vdW-DF2": -1.39, "RPBE": -0.97}, {"member": "BH₃(g) → BH₂* + H*", "note": "Its own record lists a doubt. In its lowest product a fragment is also bonded to a further atom of the surface, and other members may have missed such a form.", "r²SCAN+rVV10": -1.61, "HSE06-D3(BJ)": -1.59, "rev-vdW-DF2": -1.3, "RPBE": -0.91}, {"member": "GeH₄(g) → GeH₃* + H*", "r²SCAN+rVV10": -1.66, "HSE06-D3(BJ)": -1.74, "rev-vdW-DF2": -1.3, "RPBE": -0.92}, {"member": "PH₃(g) → PH₂* + H*", "note": "Its own record lists a doubt.", "r²SCAN+rVV10": -1.56, "HSE06-D3(BJ)": -1.61, "rev-vdW-DF2": -1.2, "RPBE": -0.8}, {"member": "SiH₂Cl₂(g) → SiHCl₂* + H*", "note": "Its own record lists a doubt. In RPBE another of its products lies lower.", "r²SCAN+rVV10": -1.75, "HSE06-D3(BJ)": -1.92, "rev-vdW-DF2": -1.41, "RPBE": -0.7}, {"member": "SiH₃CH₃(g) → SiH₂CH₃* + H*", "r²SCAN+rVV10": -1.62, "HSE06-D3(BJ)": -1.7, "rev-vdW-DF2": -1.25, "RPBE": -0.77}, {"member": "SiH₄(g) → SiH₃* + H*", "r²SCAN+rVV10": -1.53, "HSE06-D3(BJ)": -1.6, "rev-vdW-DF2": -1.16, "RPBE": -0.8}, {"member": "Si₂H₆(g) → Si₂H₅* + H*", "r²SCAN+rVV10": -1.89, "HSE06-D3(BJ)": -2.06, "rev-vdW-DF2": -1.5, "RPBE": -0.74}], "agreement": {"margin": 0.03, "all methods but RPBE": {"on_each_member's_sign": {"agree": 8, "disagree": 0}, "on_each_pair's_order": {"agree": 22, "disagree": 1, "too_close_to_tell": 5}}, "all methods": {"on_each_member's_sign": {"agree": 8, "disagree": 0}, "on_each_pair's_order": {"agree": 9, "disagree": 12, "too_close_to_tell": 7}}, "HSE06-D3(BJ) against r²SCAN+rVV10": {"on_each_member's_sign": {"agree": 8, "disagree": 0}, "on_each_pair's_order": {"agree": 23, "disagree": 0, "too_close_to_tell": 5}, "mean_difference": -0.0863, "mean_absolute_difference_as_percent_of_the_mean_size": 5.5, "mean_absolute_difference_in_changes_between_members_as_percent_of_their_mean_size": 50.6}, "rev-vdW-DF2 against r²SCAN+rVV10": {"on_each_member's_sign": {"agree": 8, "disagree": 0}, "on_each_pair's_order": {"agree": 24, "disagree": 0, "too_close_to_tell": 4}, "mean_difference": 0.358, "mean_absolute_difference_as_percent_of_the_mean_size": 21.4, "mean_absolute_difference_in_changes_between_members_as_percent_of_their_mean_size": 18.8}, "RPBE against r²SCAN+rVV10": {"on_each_member's_sign": {"agree": 8, "disagree": 0}, "on_each_pair's_order": {"agree": 11, "disagree": 10, "too_close_to_tell": 7}, "mean_difference": 0.845, "mean_absolute_difference_as_percent_of_the_mean_size": 50.6, "mean_absolute_difference_in_changes_between_members_as_percent_of_their_mean_size": 129.8}}}]}